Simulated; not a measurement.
{"film": "amorphous Zn₂SiO₄", "guest": "Sn", "charge": "+2", "method": "Plane-wave PAW DFT in our DFT code, at Γ, in fixed periodic cells with one added atom of the guest. Many starts were proposed by a learned potential, and r²SCAN found every structure here, with a cutoff of 330 eV, coarse grids and a held total spin. Energies are single points at those structures, with a free spin and the program's search for lower electronic states, in r²SCAN, r²SCAN+rVV10 and PBEsol at 570 eV, and in HSE06 and DD-PBE0 at 510 eV. (The cutoffs are smooth, and the program's warnings quote their upper ends, 10% higher.) Another method may prefer another site, spin or path than r²SCAN's. DD-PBE0 is PBE0 with 1/ε∞ of exact exchange, here 0.32. A full shell with a wide gap was tested for a magnetic state only in r²SCAN. There is no spin–orbit coupling, and no thermal or zero-point term. A cell's highest filled and lowest empty Kohn–Sham levels are given where they lie at the guest, shifted for its images, which can put them outside the gap.", "cells": "The film is modelled by 5 periodic cells, with no surface, which were chosen from 8 for a low energy and a wide gap. They were quenched from the melt, with springs to keep hot anions from pairing: 5 by the learned potential NEP89, under 1 GPa, at a median of about 8 K/ps. The learned potential PET-MAD-S 1.6 then annealed each briefly and kept whichever of 320 or more local disturbances lowered it, and r²SCAN+rVV10 relaxed it to zero stress. This record uses 2 of them.", "check_against_measurements": "This film and charge haven't been checked. In the method's main check, which it missed, singly charged ions' barriers in SiO₂ and As₂Se₃ were about a quarter too low. Six looser comparisons were from 56% too low to 31% too high, and four disputed or doubtful measurements were missed by factors of 2 to 9.", "known_errors": "Cells' barriers scatter by a median 21% of their mean. A missed chain leaves a barrier too high, and a missed site too low. Searched twice as hard from another seed, 11 barriers under 2.8 eV moved by a mean of 7% (37% at worst). Higher ones are usually too high: 11 moved by a mean of 12% (39% at worst), mostly downwards. The RPA, at r²SCAN's structures, differed from 113 full shells' barriers by a mean of 4%, and VASP's r²SCAN from 14 barriers by 1%. In cells four times as large, 9 barriers at charge +1 moved by a mean of 1.4%, and 3 other saddles weren't found again. Real films have rarer and deeper traps, and other defects, than a few small cells do.", "film_alone": {"atoms_in_a_cell": {"O": 64, "Si": 16, "Zn": 32}, "density_g_per_cm3": 4.56, "r²SCAN_permittivity_at_Γ_as_a_median_of_three_cells": {"static": 9.92, "optical": 3.15}, "gap_at_Γ_eV": {"r²SCAN": 2.85, "r²SCAN+rVV10": 2.79, "PBEsol": 2.27, "HSE06": 4.15, "DD-PBE0": 5.62}}, "definitions": "A cell's barrier is the highest top on the lowest chain of hops found that takes the guest from its lowest site to a site at least 10 Å away, and counts from the lowest site. The search, in r²SCAN, pulled the guest from the low sites in many directions, ran elastic bands between some of them, converged the saddles that mattered, and relaxed to both sides of each. The other methods were run only at the first site and r²SCAN's one or two highest tops, so they can miss their own highest. It's that atom's own barrier, with no field and no other defect. The charge is the whole cell's, and the barrier has no correction for its images. The film's strain energy is that of its atoms as they stand, with the guest taken away, over the untouched film. Its lasting change compares the last site with the first, each emptied and relaxed. Two of the film's atoms count as bonded up to 0.33 Å over their covalent radii's sum, unless both are Si, Ge, B or P and they share two or more N, O or C neighbours. A bond is listed as broken or made only if their distance also changes by over 0.5 Å, and a metal's contacts with metals, Si or Ge aren't listed.", "this_charge's_mean_energy_over_the_stablest_at_mid-gap_eV": {"r²SCAN": 0.0, "HSE06": 0.0}, "methods_spread_percent_of_r²SCAN's": 14, "methods_agree_on_the_cells'_order": true, "by_cell": {"cell 1": {"search": "14 paths that a learned potential proposed, 541 pulls (3 of them drawing together atoms of the film that had lost a bond) and 13 bands met 266 sites and 72 converged saddles, in 24,691 force calls, of which the last 7,340 gained little or nothing. It had gone on from a lower site that was found after it first ended.", "r²SCAN": {"lowest_site": {"film's_bonds_changed": {"broken": {"Zn–O": 8, "Si–O": 1}, "made": {"Zn–O": 5, "Si–O": 1}}, "neighbours_Å": "O 2.07, O 2.16, O 2.28", "guest's_Bader_charge_e": 1.51, "cell's_moment_μB": 0, "highest_filled_level": {"over_the_film's_valence_edge_eV": -0.2, "share_on_the_guest": 0.36}, "film's_strain_energy_eV": 2.51, "atoms_within_3.6_Å_of_the_guest_xyz": "O 1.30 1.37 -0.85; O -1.24 0.55 -1.69; O 1.50 -1.25 -1.18; Si 1.90 -2.19 0.09; O 2.34 -1.19 1.28; O -2.63 0.15 1.30; Zn -2.86 0.11 -0.68; O 0.56 -2.99 0.60; Zn 2.51 0.25 -1.98; O -0.32 -1.45 2.86; O -1.97 2.57 0.63; O -0.94 -2.86 -1.56; Si 1.28 2.92 -1.26; Si -2.33 1.62 1.92; O -1.15 1.54 3.04"}, "highest_top": {"distance_from_the_lowest_site_Å": 4.6, "film's_bonds_changed_since_then": {"broken": {"Zn–O": 5, "Si–O": 1}, "made": {"Zn–O": 9, "Si–O": 1}}, "neighbours_Å": "O 2.14, O 2.20, O 2.23, O 2.45, Zn 2.80", "guest's_Bader_charge_e": 1.55, "cell's_moment_μB": 0, "highest_filled_level": {"over_the_film's_valence_edge_eV": 0.13, "share_on_the_guest": 0.25}, "film's_strain_energy_eV": 3.38, "atoms_within_3.6_Å_of_the_guest_xyz": "O 1.11 -0.84 -1.63; O -1.19 -1.16 1.44; O -0.07 1.83 1.28; O -2.32 -0.31 -0.71; Zn 2.25 -1.15 1.21; Zn -0.84 0.41 2.69; O 1.28 -0.10 2.55; Si -2.34 -1.61 0.36; O -1.38 2.44 -1.01; Si -0.28 3.00 0.13; Si 0.35 -0.82 -3.09; O 2.98 1.10 0.64; O 1.05 2.94 -0.88; Zn 0.19 2.25 -2.46; Zn 2.00 1.82 2.25; O -2.00 -2.92 -0.49"}, "hops": [{"top_eV": 1.39, "neighbours_at_the_top_Å": "O 2.14, O 2.15, O 2.29, O 2.41", "next_site_eV": 0.83, "neighbours_there_Å": "O 2.12, O 2.16, O 2.23, O 2.51, Zn 3.09", "guest_moves_Å": 2.6, "film's_largest_move_Å": 2.7, "lesser_sites_passed": 4}, {"top_eV": 1.78, "neighbours_at_the_top_Å": "O 1.94, O 2.02, O 2.09, Zn 2.38", "next_site_eV": 1.07, "neighbours_there_Å": "O 2.00, O 2.02, O 2.14, Zn 2.60", "guest_moves_Å": 2.7, "film's_largest_move_Å": 2.1, "lesser_sites_passed": 5}, {"top_eV": 2.52, "neighbours_at_the_top_Å": "O 2.07, O 2.19, O 2.58, O 2.59, O 2.61, Zn 2.62", "next_site_eV": 0.93, "neighbours_there_Å": "O 2.20, O 2.38, O 2.55, O 2.59, O 2.61, O 2.63", "guest_moves_Å": 1.1, "film's_largest_move_Å": 2.4}, {"top_eV": 3.24, "neighbours_at_the_top_Å": "O 2.08, O 2.12, O 2.14, O 2.46, Zn 2.47", "next_site_eV": 1.49, "neighbours_there_Å": "O 2.04, O 2.09, O 2.14, O 2.57, Zn 2.73, Zn 2.89", "guest_moves_Å": 4.4, "film's_largest_move_Å": 4.4, "lesser_sites_passed": 4}, {"top_eV": 3.34, "neighbours_at_the_top_Å": "O 2.14, O 2.20, O 2.23, O 2.45, Zn 2.80", "next_site_eV": 1.53, "neighbours_there_Å": "O 2.15, O 2.17, O 2.26, O 2.35, Zn 2.86", "guest_moves_Å": 3.9, "film's_largest_move_Å": 1.9, "lesser_sites_passed": 7}, {"top_eV": 3.29, "neighbours_at_the_top_Å": "O 2.05, O 2.06, O 2.28, Zn 2.75", "next_site_eV": 2.35, "neighbours_there_Å": "O 1.96, O 2.02, O 2.07, Zn 2.46", "guest_moves_Å": 4.0, "film's_largest_move_Å": 2.1, "lesser_sites_passed": 3}], "film's_bonds_changed_at_the_end": {"broken": {"Zn–O": 13, "Si–O": 1}, "made": {"Zn–O": 11, "Si–O": 1}}, "lasting_change_in_the_film_eV": 0.08}}, "cell 2": {"search": "6 paths that a learned potential proposed, 252 pulls and 13 bands met 160 sites and 25 converged saddles, in 12,446 force calls, of which the last 4,966 gained little or nothing.", "r²SCAN": {"lowest_site": {"film's_bonds_changed": {"broken": {"Zn–O": 20}, "made": {"Zn–O": 19}}, "neighbours_Å": "O 2.19, O 2.25, O 2.26, O 2.48", "guest's_Bader_charge_e": 1.53, "cell's_moment_μB": 0, "highest_filled_level": {"over_the_film's_valence_edge_eV": -0.58, "share_on_the_guest": 0.27}, "film's_strain_energy_eV": 2.31, "atoms_within_3.6_Å_of_the_guest_xyz": "O -0.99 -1.86 0.58; O -0.49 0.98 1.96; O -2.08 0.52 -0.70; O 1.66 -1.40 1.20; O -1.00 -1.90 -2.37; Si 3.08 -0.96 0.53; Zn -2.10 0.13 2.54; O 3.08 -0.97 -1.09; Zn -1.02 -3.18 -0.92; Si -1.15 -2.59 2.01; Zn -2.11 0.79 -2.69; Si -0.19 2.53 2.49; Si -3.57 0.39 -0.04"}, "highest_top": {"distance_from_the_lowest_site_Å": 9.9, "film's_bonds_changed_since_then": {"broken": {"Zn–O": 23}, "made": {"Zn–O": 25}}, "neighbours_Å": "O 2.05, O 2.12, O 2.20, Zn 2.96", "guest's_Bader_charge_e": 1.52, "cell's_moment_μB": 0, "highest_filled_level": {"over_the_film's_valence_edge_eV": 0.42, "share_on_the_guest": 0.29}, "film's_strain_energy_eV": 5.05, "atoms_within_3.6_Å_of_the_guest_xyz": "O 0.59 -0.84 -1.77; O -1.47 -0.99 1.17; O -0.61 2.03 0.57; O 0.35 0.07 2.82; Zn 1.44 -2.41 -0.73; O 0.60 2.23 -1.78; Zn 1.77 0.71 -2.23; Zn 1.41 1.64 2.02; Si -1.22 -0.36 2.71; Si 0.39 2.98 -0.34; O 1.24 -2.51 1.32; O -2.00 -1.66 -1.85; Zn -0.81 -2.88 1.32; O -3.20 0.73 -0.26; O -0.43 -3.37 -0.54; O 1.72 3.02 0.60"}, "hops": [{"top_eV": 2.6, "top_is": "the highest point of a pull or a band, as no saddle converged", "neighbours_at_the_top_Å": "O 2.07, O 2.26, O 2.30", "next_site_eV": 1.05, "neighbours_there_Å": "O 2.10, O 2.14, O 2.23, Zn 3.17", "guest_moves_Å": 1.5, "film's_largest_move_Å": 1.9, "lesser_sites_passed": 3}, {"top_eV": 3.18, "neighbours_at_the_top_Å": "O 2.11, O 2.21, O 2.35", "next_site_eV": 1.83, "neighbours_there_Å": "O 2.17, O 2.17, O 2.20, O 2.63", "guest_moves_Å": 2.4, "film's_largest_move_Å": 2.3, "lesser_sites_passed": 6}, {"top_eV": 3.14, "neighbours_at_the_top_Å": "O 2.02, O 2.08, O 2.60, O 2.61, Zn 2.97, Zn 3.02", "next_site_eV": 1.88, "neighbours_there_Å": "O 2.05, O 2.16, O 2.19, Zn 2.87", "guest_moves_Å": 2.8, "film's_largest_move_Å": 3.1, "lesser_sites_passed": 3}, {"top_eV": 3.22, "neighbours_at_the_top_Å": "O 2.06, O 2.11, O 2.30, O 2.49, Zn 2.79, Zn 3.03", "next_site_eV": 1.49, "neighbours_there_Å": "O 2.05, O 2.05, O 2.22, Zn 2.81, Zn 2.94", "guest_moves_Å": 7.1, "film's_largest_move_Å": 2.0, "lesser_sites_passed": 6}, {"top_eV": 3.76, "neighbours_at_the_top_Å": "O 2.05, O 2.08, O 2.13, Zn 2.41, O 2.65", "next_site_eV": 1.37, "neighbours_there_Å": "O 2.08, O 2.15, O 2.16, O 2.26, O 2.45, Zn 2.73", "guest_moves_Å": 2.6, "film's_largest_move_Å": 3.2, "lesser_sites_passed": 3}, {"top_eV": 3.87, "neighbours_at_the_top_Å": "O 2.05, O 2.12, O 2.20, Zn 2.96", "next_site_eV": 3.41, "neighbours_there_Å": "O 2.06, O 2.15, O 2.19, Zn 2.82", "guest_moves_Å": 2.7, "film's_largest_move_Å": 1.7}], "film's_bonds_changed_at_the_end": {"broken": {"Zn–O": 26}, "made": {"Zn–O": 27}}, "lasting_change_in_the_film_eV": 2.53}}}, "doubts": ["Some of these results are doubtful; see the notes after them."], "notes_on_the_results": {"doubts": ["In cell 1 the guest leaves the film damaged, so a lower way probably exists, which may be a collective one.", "In cell 2 the guest leaves the film damaged, so a lower way probably exists, which may be a collective one."]}, "run_times": ["further relaxations at one charge, in r²SCAN at the searches' cutoff, in our DFT code, 2 runs (113 atoms): 89 to 111 s each on one H100.", "a stretch of the search for hops, in r²SCAN at the searches' cutoff, in our DFT code, 6 runs (113 atoms): 320 to 946 s each on one H100.", "searches for saddles and their ends with a learned potential, and not DFT, 6 runs (113 atoms): 265 to 595 s each on one shared H100.", "saddles from proposed paths, in r²SCAN at the searches' cutoff, in our DFT code, 3 runs (113 atoms): 91 to 183 s each on one H100.", "relaxations of the film with the guest taken out, in r²SCAN at the searches' cutoff, in our DFT code, 3 runs (112 atoms): 228 to 557 s each on 4 vCPUs (AMD EPYC 9755).", "single points in r²SCAN, with the search for lower states, in our DFT code, 9 runs (112 to 113 atoms): 118 to 494 s each on 8 vCPUs (AMD EPYC 9755).", "single points in r²SCAN, then r²SCAN+rVV10, then PBEsol, with the search for lower states, in our DFT code, 6 runs (113 atoms): 90 to 176 s each on 8 vCPUs (AMD EPYC 9755).", "single points in HSE06, then DD-PBE0, with the search for lower states, in our DFT code, 6 runs (113 atoms): 15 to 32 s each on one H100.", "bands that could complete a lower chain, in r²SCAN at the searches' cutoff, in our DFT code (113 atoms): 32 s on one H100."]}